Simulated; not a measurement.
{"formula": "Ca12Zn6Ga", "space_group": "Im-3", "property": "electric field gradients and quadrupole couplings", "method": {"name": "r²SCAN", "program": "dft", "known_error": "In our tests on 74 crystals, 83 quadrupole couplings of various elements lay typically 10% from the measured ones, and within 25% four times in five, though small ones can be far off."}, "notes": ["The gradients are for atoms at rest. Vzz is the tensor's principal value of largest size. A coupling is the size of eQVzz/h, for the isotope's tabulated quadrupole moment Q (Stone, IAEA, INDC(NDS)-0833, 2021)."], "caution": "Some of these results are doubtful; see the notes after them.", "values": {"sites": {"Ca": {"Vzz_1e21_V_per_m2": 1.37, "asymmetry": 0.13, "isotope": "43Ca", "quadrupole_coupling_size_MHz": 1.35, "highest_NQR_line_MHz": 0.288}, "Zn": {"Vzz_1e21_V_per_m2": 4.07, "asymmetry": 0.87, "Vzz_axis": "along ⟨100⟩", "isotope": "67Zn", "quadrupole_coupling_size_MHz": 12.0, "highest_NQR_line_MHz": 3.24}, "Ga": {"Vzz_1e21_V_per_m2": 0.0}}}, "structure": {"cell": {"a": 10.405}, "sites": [["Ca", "24g", 0, 0.1831, 0.2889], ["Zn", "12e", 0.1215, 0, 0.5], ["Ga", "2a", 0, 0, 0]], "relaxed_in": "r²SCAN", "starting_structure": "a calculated one from the Alexandria database"}, "ground_state": {"method": "r²SCAN", "program": "dft", "energy_above_hull_meV_per_atom": 39, "magnetic_order": "none"}, "notes_on_the_results": {"notes": ["At Ca, a coarser mesh of k-points may change the gradient by up to a quarter, or by 0.04 × 10²¹ V/m² where it is small.", "Where the asymmetry is near 1, Vzz's sign and axis say little."]}, "run_times": {"this_property": ["r²SCAN single point with electric field gradients, 2 runs (19 atoms): 15 s (7×7×7 k-mesh) and 19 s (6×6×6 k-mesh) on 16 vCPUs (Intel Xeon)."]}}